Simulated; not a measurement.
{"formula": "Sr2B2S5", "space_group": "P1", "property": "electronic permittivity and Born charges", "method": {"name": "HSE06 perturbation theory, with the ions held, on the structure from r²SCAN+rVV10", "program": "dft", "known_error": "In our tests of HSE06 on 19 crystals without moments, the electronic permittivity was typically 2% from the measured one, and at worst 35% too low."}, "notes": ["The indices and the reflectance, at normal incidence, hold well below the gap and above the vibrations, and the polarisability is by Clausius and Mossotti's relation. A single permittivity is a mean over directions, and the single index and the reflectance follow from the mean electronic permittivity. The principal indices are listed lowest first, and the birefringence is their spread.", "Tensors have x along a and y in the plane of a and b, and a Born tensor is that of the atom at its site's listed position, with a row for each direction of the field. An element's sites are numbered in the structure's order.", "The structure's stability wasn't tested in HSE06.", "The remaining notes are on the crystal's structure and ground state.", "The gap in r²SCAN+rVV10 is typically 20 to 30% too narrow, by our tests."], "values": {"electronic_permittivity": 3.83, "refractive_index": 1.96, "principal_refractive_indices": [1.78, 1.993, 2.084], "birefringence": 0.304, "reflectance_below_the_gap": 0.105, "electronic_polarisability_Å3_per_formula_unit": 25.8, "electronic_permittivity_tensor": [[3.57, 0.19, -0.48], [0.19, 3.88, 0.2], [-0.48, 0.2, 4.03]], "born_charges_e": [{"site": "Sr1", "mean": 2.4, "tensor": [[2.45, -0.21, -0.19], [-0.18, 2.42, -0.24], [-0.03, 0.05, 2.34]]}, {"site": "Sr2", "mean": 2.41, "tensor": [[2.25, -0.23, -0.18], [-0.23, 2.46, -0.09], [-0.17, -0.32, 2.5]]}, {"site": "B1", "mean": 1.59, "tensor": [[0.6, 0.55, -0.94], [0.55, 2.33, 0.34], [-1.1, 0.39, 1.83]]}, {"site": "B2", "mean": 1.44, "tensor": [[1.37, 0.97, -0.74], [0.97, 1.12, 0.72], [-0.92, 0.57, 1.84]]}, {"site": "S1", "mean": -1.6, "tensor": [[-1.45, -0.45, 0.21], [-0.5, -2.07, 0.13], [0.28, 0.15, -1.28]]}, {"site": "S2", "mean": -1.55, "tensor": [[-1.53, -0.35, 0.28], [-0.31, -1.87, 0], [0.23, 0.01, -1.25]]}, {"site": "S3", "mean": -1.75, "tensor": [[-1.3, 0.1, 0.7], [0.06, -1.73, 0.18], [0.82, 0.15, -2.22]]}, {"site": "S4", "mean": -1.36, "tensor": [[-0.85, -0.12, 0.68], [-0.12, -1.2, -0.52], [0.6, -0.47, -2.03]]}, {"site": "S5", "mean": -1.59, "tensor": [[-1.55, -0.27, 0.17], [-0.23, -1.47, -0.52], [0.3, -0.52, -1.73]]}]}, "structure": {"cell": {"a": 5.571, "b": 6.089, "c": 7.949, "alpha": 100.59, "beta": 106.74, "gamma": 113.4}, "sites": [["Sr", "1a", 0, 0, 0], ["Sr", "1a", 0.3558, 0.8007, 0.4307], ["B", "1a", 0.2128, 0.2669, 0.5973], ["B", "1a", 0.2888, 0.6614, 0.9748], ["S", "1a", -0.0006, 0.9701, 0.6177], ["S", "1a", -0.029, 0.4783, 0.0048], ["S", "1a", 0.3414, 0.2895, 0.4144], ["S", "1a", 0.3698, 0.5913, 0.7661], ["S", "1a", 0.5559, 0.971, 0.1396]], "relaxed_in": "r²SCAN+rVV10", "starting_structure": "a calculated one from the Alexandria database"}, "ground_state": {"method": "r²SCAN+rVV10", "program": "dft", "energy_above_hull_meV_per_atom": 80, "magnetic_order": "none"}, "run_times": {"this_property": ["HSE06 single point (9 atoms, 24 k-points): 7 s on 16 vCPUs (AMD EPYC).", "HSE06 DFPT permittivity and Born charges with their ground state (9 atoms, 24 k-points, further k-points of its own for the field's response): 62 s on 16 vCPUs (AMD EPYC).", "Together these used 18 vCPU-minutes."]}}